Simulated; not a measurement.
{"formula": "K2NdP5O15", "space_group": "Cc", "property": "Pockels effect", "method": {"name": "r²SCAN perturbation theory for χ⁽²⁾, the Raman tensors, the Born charges and the vibrations at Γ, in a clamped cell at 0 K and at low optical frequency", "program": "Our DFT code, with our own scripts for combining those by Veithen, Gonze and Ghosez's formula", "known_error": "In our tests on ten bulk crystals with gaps over 1.5 eV in r²SCAN, a main entry was typically 16% from the measured one and 0.6 to 1.3 times it, but three or four times off against films of AlN and GaN, and other entries were rougher."}, "notes": ["r is in Voigt's notation, with x, y and z along a, b and c. Symmetry gives the entries that aren't listed, and all change sign in the inverted crystal.", "Each largest value is over all polarisations of the light and directions of the field. The field's sense, which isn't given, is the one that makes r positive, and its parts' signs follow that.", "A field E changes the refractive index n by −n³rE/2.", "The electrons' and the ions' parts are given for the six largest entries only.", "The tests that give the known error had no compound of Nd.", "The remaining notes are on the crystal's structure and ground state.", "Nd is calculated as trivalent, with its 4f electrons held in the core, so their moment and levels are left out. Its PAW file is pslibrary's, regenerated with an added f projector that was set by agreement with VASP.", "The gap in r²SCAN is usually too narrow, but the 4f levels that are left out, above all Pr's and Tb's, can really lie inside a wide gap, and make the real one narrower still."], "values": {"largest_r_pm_per_V": 0.72, "largest_n3r_pm_per_V": 2.91, "largest_n3r_over_the_permittivity_along_the_field_pm_per_V": 0.4, "of_the_largest_r": {"light_polarised": "at θ = 8° from z and φ = 0° from x", "field": "at θ = 12° from z and φ = 180° from x", "electrons_part_pm_per_V": 0.02, "ions_part_pm_per_V": 0.71, "clamped_permittivity_along_the_field": 7.31, "vibrations_that_give_most": [{"frequency_cm-1": 93, "part_pm_per_V": 0.31, "kinetic_energy": "53% on K and 40% on O"}]}, "r_pm_per_V": {"r33": 0.7, "r13": -0.56, "r62": 0.46, "r23": 0.38, "r11": -0.3, "r51": -0.28, "r53": 0.12, "r31": -0.07, "r42": 0.03, "r21": 0.0}, "electrons_parts_pm_per_V": {"r33": 0.01, "r13": -0.1, "r62": -0.05, "r23": 0.01, "r11": -0.04, "r51": -0.1}, "ions_parts_pm_per_V": {"r33": 0.69, "r13": -0.46, "r62": 0.51, "r23": 0.37, "r11": -0.26, "r51": -0.19}, "refractive_indices_for_light_polarised": {"along b": 1.571, "at θ = 76° from z and φ = 180° from x": 1.578, "at θ = 14° from z and φ = 0° from x": 1.59}}, "structure": {"cell": {"a": 8.426, "b": 11.569, "c": 13.31, "beta": 90.7}, "sites": [["K", "4a", 0, 0.1167, 0], ["K", "4a", 0.1748, 0.1946, 0.3039], ["Nd", "4a", 0.1808, 0.4062, 0.8073], ["P", "4a", 0.0149, 0.1056, 0.7319], ["P", "4a", 0.1051, 0.391, 0.5283], ["P", "4a", 0.3604, 0.1269, 0.7154], ["P", "4a", 0.3673, 0.0764, 0.4989], ["P", "4a", 0.3738, 0.3035, 0.0487], ["O", "4a", 0.0168, 0.2276, 0.7676], ["O", "4a", 0.0333, 0.2645, 0.5205], ["O", "4a", 0.1801, 0.4154, 0.4295], ["O", "4a", 0.1942, 0.0584, 0.7239], ["O", "4a", 0.2052, 0.401, 0.6212], ["O", "4a", 0.2042, 0.0495, 0.465], ["O", "4a", 0.2585, 0.2329, 0.1048], ["O", "4a", 0.3239, 0.3648, 0.9557], ["O", "4a", 0.3567, 0.2398, 0.769], ["O", "4a", 0.3679, 0.1571, 0.5982], ["O", "4a", 0.4283, 0.484, 0.2902], ["O", "4a", 0.4467, 0.0372, 0.0424], ["O", "4a", 0.4516, 0.4031, 0.1192], ["O", "4a", 0.474, 0.1368, 0.4271], ["O", "4a", 0.4855, 0.0427, 0.745]], "relaxed_in": "r²SCAN", "starting_structure": "a calculated one from the Materials Project"}, "ground_state": {"method": "r²SCAN", "program": "our DFT code", "energy_above_hull_meV_per_atom": 5, "magnetic_order_without_4f_moments": "none"}, "notes_on_the_results": {"notes": ["The electrons' response keeps r²SCAN's own gap, which is about 6.1 eV on its k-mesh, though a mesh can miss the band edges. The cell is clamped, as above its acoustic resonances, so the part that a piezoelectric strain adds is left out.", "An assumed error of 0.06 eV/Å² in the force constants could change the largest r by about 0.11 pm/V.", "The product n³r is largest for about the same light and field as r.", "The ratio of n³r to the clamped permittivity along the field is largest for about the same light and field as r."]}, "run_times": {"this_property": ["Our DFT code, r²SCAN DFPT Raman tensors and χ⁽²⁾ with their ground state (46 atoms, 18 k-points): 20 min on 32 vCPUs (Intel Xeon).", "Our DFT code, r²SCAN DFPT Γ-point phonons, permittivity and Born charges with their ground state (46 atoms, 18 k-points): 8.4 min on one H100 GPU.", "Together these used 11 vCPU-hours and 8.4 min of an H100."]}}